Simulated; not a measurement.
{"material": "perovskite SrZrO₃, as a (111) film at −2% biaxial strain", "wanted": "its permittivity, soft modes and gap, as a capacitor's dielectric", "series": ["perovskite SrMO₃, as a (111) film at −2% biaxial strain: M changes", "perovskite SrZrO₃, as a (hkl) film at −2% biaxial strain: the film's plane changes", "perovskite SrZrO₃, as a (111) film under biaxial strain: the strain changes", "perovskite AZrO₃, as a (111) film at −2% biaxial strain: A changes"], "method": "Plane-wave PAW DFT in VASP 6.6.1 (a patched build, r10 and r13), at 0 K and without spin, in a neutral periodic cell, Sr₄Zr₄O₁₂. It has a cutoff of 600 eV, mostly the GW potentials, a correction for Pulay stress, and 16 k-points, moved a quarter of a step off Γ. The learned potential PET-MAD searched for distortions from 33 shaken starts, and PBEsol relaxed its lowest 2 minima and went on from the lowest. Each functional relaxed the atoms and the lattice itself, and went on downhill wherever a vibration at Γ was unstable, alone or with a strain, whose stiffness was taken from the learned potential. So only distortions with this cell's period were tried. The film is a bulk cell with no surfaces, which can stretch and shear out of its plane. Its strain is counted from the stress-free cell's lattice in the same functional, made cubic at its own volume, and is positive in tension. Force constants are by central differences: along all 57 directions in PBEsol, and along the soft and polar ones (10 in r²SCAN+rVV10 and 10 in the LDA) in the others, with PBEsol's between the rest. Optical permittivities and Born charges are by perturbation theory, which VASP doesn't have for meta-GGAs. So each permittivity that is labelled r²SCAN+rVV10 has that functional's structure and forces, but PBEsol's optical part and Born charges on that structure. For fields of 1 MV/cm, the atoms are relaxed at fixed strain under the field's forces on their zero-field Born charges, with the symmetry that the field leaves. Gaps are on a finer mesh through Γ. A hybrid's is for the r²SCAN+rVV10 structure, as PBEsol's gap there plus the hybrid's change from it on a coarse mesh. The dielectric-dependent hybrid is PBE0 with its share of exact exchange set to 1 over PBEsol's mean optical permittivity there. In the LDA the force constants and the relaxations in a field have a real-space grid twice as fine as the structure's, since the force on Zr is sensitive to it.", "definitions": "Permittivities are relative and at fixed strain, for one domain with classical ions at 0 K, and have no part from moving walls, hopping defects or carriers. a, b and c are the conventional axes of the ideal perovskite structure, as this cell deforms them. Where it shears them, values along a, b and c are along the three perpendicular directions that lie nearest to them. A mean is a third of the trace. A numerical range is for every force constant being 0.1 eV/Å² stiffer or softer, and a permittivity is given as over a value where a direction that carries a dipole is too flat to resolve. The permittivity between two fields is the change in electric displacement over the change in field, each applied to the relaxed cell. An axis's soft mode is the lowest transverse vibration that gives at least a tenth of the ions' permittivity along it, or else the one that gives most. Where several give about a tenth, a slight change in the forces can change which that is. Even with no strain, a film's plane can split equal vibrations, and so their share. A negative frequency is an imaginary one. A polar distortion is one that allows a polarisation which the ions on their ideal sites wouldn't, and may be only a dopant's off-centring. Shifts are from the nearest ideal sites, less the anions' mean shift. Their polarisation has no part from the electrons, and includes that of the atoms that move around a dopant or vacancy, which isn't ferroelectricity. Space groups hold within 0.012 Å, and coordinations are Hoppe's effective ones. A cell's framework is the bonds of the cations on Zr's sites, up to 1.3 times each one's mean length. The cell counts as its phase while it keeps most of the ideal framework's bonds, gains few others, and keeps roughly its shape, so it may be tilted, distorted, or rebuilt around a dopant.", "known_errors": ["Against measurements, where the first method is judged by marks that were set beforehand. In these checks alone, a cell with any polar distortion counts as having a 1/ε of 0, since none of the measured crystals is ferroelectric.", "1/ε of zirconates, hafnates, scandates and like perovskites at room temperature, in r²SCAN+rVV10, PBEsol and the LDA: 22 values are off by a mean 10%, 13% and 11%, or with signs −2.5%, −8% and −2.3% (mark 20%). That passes.", "1/ε between undoped oxides or their axes, in r²SCAN+rVV10, PBEsol and the LDA: 20 changes are off by 23%, 24% and 26% of their mean size (mark 50%); the sign is right in 20, 20 and 20 of 20 (mark 80%). That passes. Scored again afterwards, with each polar cell's own permittivity: 20 changes are off by 24%, 26% and 26% of their mean size; the sign is right in 20, 19 and 20 of 20.", "Anatase's soft mode under strain, with no measurement on strained rutile, in r²SCAN+rVV10, PBEsol and the LDA: 3 changes are off by 113%, 121% and 62% of their mean size (mark 50%); the sign is right in 3, 3 and 3 of 3 (mark 100%). That misses.", "The permittivity in a field has no check against measurements for such oxides.", "Undoped oxides' soft modes at room temperature, in r²SCAN+rVV10, PBEsol and the LDA: 11 values are off by a mean 17%, 27% and 15%, or with signs −14%, −27% and −9% (mark 15%). That misses.", "Lattice constants from rutile to RuO₂, IrO₂ and SnO₂, in r²SCAN+rVV10, PBEsol and the LDA: 6 changes are off by 10%, 17% and 16% of their mean size (mark 20%); the sign is right in 6, 6 and 6 of 6 (mark 100%). That passes.", "Undoped oxides' lattice constants at room temperature, in r²SCAN+rVV10, PBEsol and the LDA: 12 values are off by a mean 0.2%, 0.3% and 1.2%, or with signs −0.2%, −0.3% and −1.2% (mark 0.5%). That passes.", "Undoped oxides' optical permittivity, which for the first method is PBEsol's on its structure, in r²SCAN+rVV10, PBEsol and the LDA: 7 values are off by a mean 15%, 16% and 15%, or with signs 15%, 16% and 15% (mark 10%). That misses.", "Undoped oxides' gaps, mostly optical ones, in HSE06, the dielectric-dependent hybrid, r²SCAN+rVV10, PBEsol and the LDA: 18 values are off by a mean 8%, 6%, 29%, 42% and 40%, or with signs −2.6%, 3.0%, −29%, −42% and −40% (mark 10%); 11 changes are off by 38%, 20%, 38%, 48% and 43% of their mean size (mark 50%); the sign is right in 10, 11, 10, 9 and 10 of 11 (mark 80%). That passes.", "A ferroelectric cell's permittivity is that of one frozen domain. So a dopant or strain that makes it more polar can lower it here, and yet raise it at room temperature, by bringing the Curie point nearer. No such permittivity has a check against measurements.", "A finer k-mesh moved a soft mode's force constant by up to 0.1 eV/Å² in rutile, anatase and SrTiO₃, which is about 3% of a permittivity of 100, and 30% of one of 1,000. Equivalent axes can differ by as much. Four cases were repeated whole on finer meshes, which moved their gaps by under 1%.", "In the first 63 repeats in Quantum ESPRESSO, with other potentials, PBEsol's 1/ε differed by a median 3%. Soft crystals differed more: KTaO₃'s permittivity was about 330 here and 2,500 there, and BaO's 109 and 75.", "The learned potential slightly favours polar forms. Of the first 135 cells that were searched again from another seed, two ended lower, by 1 and 4 meV per formula unit. "], "static_permittivity_normal_to_the_film": {"r²SCAN+rVV10": 33.5, "PBEsol": 36.1, "LDA": 32.3}, "static_permittivity_along_a_b_c": {"r²SCAN+rVV10": [29.5, 29.5, 30.2], "PBEsol": [31.6, 31.6, 33.0], "LDA": [28.7, 28.7, 30.2]}, "mean_static_permittivity": {"r²SCAN+rVV10": 29.8, "PBEsol": 32.1, "LDA": 29.2}, "principal_static_permittivities": {"r²SCAN+rVV10": [27.4, 28.4, 33.5], "PBEsol": [29.6, 30.5, 36.2], "LDA": [27.2, 28.0, 32.4]}, "optical_permittivity_along_a_b_c": {"PBEsol on the r²SCAN+rVV10 structure": [4.68, 4.68, 4.65], "PBEsol": [4.68, 4.68, 4.65], "LDA": [4.68, 4.68, 4.65]}, "normal to the film": {"static_permittivity's_numerical_range": {"r²SCAN+rVV10": [32.8, 34.3], "PBEsol": [35.2, 37.1], "LDA": [31.6, 33.1]}, "permittivity_between_fields_of_±1_MV_per_cm": {"r²SCAN+rVV10": 33.5, "PBEsol": 36.2, "LDA": 32.6}, "polarisation_gained_in_each_field_uC_per_cm2": {"r²SCAN+rVV10": [2.87, 2.87], "PBEsol": [3.12, 3.12], "LDA": [2.8, 2.8]}, "energy_stored_in_each_field_J_per_cm3": {"r²SCAN+rVV10": [1.44, 1.44], "PBEsol": [1.56, 1.56], "LDA": [1.4, 1.4]}}, "soft_mode_along_a_b_c_per_cm": {"r²SCAN+rVV10": [203, 203, 124], "PBEsol": [195, 195, 120], "LDA": [199, 199, 122]}, "its_share_of_the_ions'_permittivity": {"r²SCAN+rVV10": [0.18, 0.18, 0.14], "PBEsol": [0.19, 0.19, 0.19], "LDA": [0.19, 0.19, 0.15]}, "the_cell's_lowest_and_highest_optical_vibration_per_cm": {"PBEsol": [98, 794]}, "gap_eV": {"r²SCAN+rVV10": 4.34, "PBEsol": 3.79, "LDA": 3.8, "HSE06": 5.41, "dielectric-dependent hybrid": 5.83}, "dielectric-dependent_hybrid's_share_of_exact_exchange": 0.214, "space_group": {"r²SCAN+rVV10": "P2_1/c", "PBEsol": "P2_1/c", "LDA": "P2_1/c"}, "a_b_c_A": {"r²SCAN+rVV10": [4.075, 4.075, 4.057], "PBEsol": [4.067, 4.067, 4.045], "LDA": [4.035, 4.035, 4.01]}, "angles_deg": {"r²SCAN+rVV10": [88.7, 88.7, 88.4], "PBEsol": [88.6, 88.6, 88.4], "LDA": [88.6, 88.6, 88.3]}, "volume_per_formula_unit_A3": {"r²SCAN+rVV10": 67.31, "PBEsol": 66.83, "LDA": 65.21}, "mean_polar_shift_of_Zr_along_a_b_c_A": {"r²SCAN+rVV10": [0.0, 0.0, 0.0], "PBEsol": [0.0, 0.0, 0.0], "LDA": [0.0, 0.0, 0.0]}, "mean_angle_at_the_anions_that_join_octahedra_deg": {"r²SCAN+rVV10": 154.7, "PBEsol": 154.1, "LDA": 153.3}, "as_a_film": {"normal_along_a_b_c": [0.58, 0.58, 0.58], "mean_stress_in_the_plane_GPa": {"r²SCAN+rVV10": -6.2, "PBEsol": -5.8, "LDA": -6.0}, "energy_over_the_stress-free_cell_meV_per_formula_unit": {"r²SCAN+rVV10": 49.5, "PBEsol": 45.2, "LDA": 45.8}}, "what_explains_them_in_r²SCAN+rVV10": {"by_element": {"Sr": {"mean_bond_A": 2.631, "shortest_bond_A": 2.47, "coordination": 7.6, "largest_shift_A": 0.21, "mean_PBEsol_born_charge_along_a_b_c_e": [2.51, 2.51, 2.45]}, "Zr": {"mean_bond_A": 2.085, "shortest_bond_A": 2.077, "coordination": 6.0, "largest_shift_A": 0.0, "mean_PBEsol_born_charge_along_a_b_c_e": [5.93, 5.93, 5.97]}, "O": {"largest_shift_A": 0.47, "mean_PBEsol_born_charge_along_a_b_c_e": [-2.81, -2.81, -2.8]}}, "framework's_bonds": {"ideal": 24, "lost": 0, "new": 0}, "valence_edge": {"over_the_mean_potential_at_the_oxygen_cores_eV": 121.45, "elements'_shares": {"O": 0.95}}, "conduction_edge": {"over_the_mean_potential_at_the_oxygen_cores_eV": 125.79, "elements'_shares": {"Zr": 0.83, "Sr": 0.1, "O": 0.07}}}, "changes": {"from": "perovskite SrZrO₃, as a (111) film at 0% biaxial strain", "1000 over the static permittivity normal to the film": {"r²SCAN+rVV10": 1.7, "PBEsol": 2.0, "LDA": 2.0, "methods_agree_on_the_sign": "yes"}, "1000 over the mean static permittivity": {"r²SCAN+rVV10": 4.6, "PBEsol": 4.6, "LDA": 4.5, "methods_agree_on_the_sign": "yes"}, "the permittivity between fields of ±1 MV/cm normal to the film": {"r²SCAN+rVV10": -2.4, "PBEsol": -2.6, "LDA": -0.8, "methods_agree_on_the_sign": "too close to tell"}, "the gap, in eV": {"r²SCAN+rVV10": 0.05, "PBEsol": 0.04, "LDA": 0.01, "HSE06": 0.06, "dielectric-dependent hybrid": 0.06, "methods_agree_on_the_sign": "too close to tell"}}, "wholly_in_r²SCAN+rVV10": {"method": "The same structure and force constants, with r²SCAN+rVV10's own optical permittivity and Born charges, from finite fields on a k-mesh of their own. In tests in PBEsol, such meshes made the optical permittivity 2 to 3% too low.", "static_permittivity_along_a_b_c": [28.5, 28.5, 29.2], "optical_permittivity_along_a_b_c": [4.27, 4.27, 4.23]}, "r²SCAN+rVV10_structure": {"cell_A": [[4.13, 4.13, 0.077], [4.018, -4.018, 0.0], [-0.112, -0.112, -8.113]], "fractional_positions": {"Sr": "0.9643 0.0084 0.4998; 0.0357 0.9916 0.0002; 0.4643 0.4916 0.4998; 0.5357 0.5084 0.0002", "Zr": "0.0000 0.5000 0.7500; 0.0000 0.5000 0.2500; 0.5000 0.0000 0.7500; 0.5000 0.0000 0.2500", "O": "0.0208 0.5775 0.5001; 0.9792 0.4225 0.9999; 0.2133 0.2133 0.7090; 0.5208 0.9225 0.5001; 0.2111 0.2084 0.2908; 0.4792 0.0775 0.9999; 0.2867 0.7133 0.7910; 0.2889 0.7084 0.2092; 0.7133 0.2867 0.7090; 0.7867 0.7867 0.7910; 0.7111 0.2916 0.2908; 0.7889 0.7916 0.2092"}}, "run_times": ["a search with the learned potential PET-MAD, 2 runs (20 atoms): 54 to 70 s each on 16 vCPUs (AMD EPYC, Intel Xeon).", "PBEsol relaxation in VASP, 5 runs (20 atoms): 110 to 218 s each on 16 vCPUs (AMD EPYC, Intel Xeon).", "PBEsol forces on displaced atoms in VASP, 5 runs (20 atoms): 511 to 692 s each on 16 vCPUs (AMD EPYC, Intel Xeon).", "r²SCAN+rVV10 relaxation in VASP, 2 runs (20 atoms): 877 to 1,067 s each on 16 vCPUs (AMD EPYC).", "PBEsol permittivity and Born charges by perturbation theory in VASP, 3 runs (20 atoms): 449 to 721 s each on 16 vCPUs (AMD EPYC).", "r²SCAN+rVV10 forces on displaced atoms in VASP, 5 runs (20 atoms): 451 to 772 s each on 16 vCPUs (AMD EPYC, Intel Xeon).", "r²SCAN+rVV10 relaxation under constant forces in VASP (20 atoms): 788 s on 16 vCPUs (AMD EPYC).", "r²SCAN+rVV10 levels on a fine mesh in VASP (20 atoms): 331 s on 16 vCPUs (AMD EPYC).", "PBEsol relaxation under constant forces in VASP (20 atoms): 161 s on 16 vCPUs (AMD EPYC).", "PBEsol levels on a fine mesh in VASP, 3 runs (20 atoms): 217 to 228 s each on 16 vCPUs (AMD EPYC).", "LDA relaxation in VASP, 2 runs (20 atoms): 244 to 265 s each on 16 vCPUs (AMD EPYC, Intel Xeon).", "LDA forces on displaced atoms in VASP, 4 runs (20 atoms): 176 to 997 s each on 16 vCPUs (AMD EPYC, Intel Xeon).", "LDA permittivity and Born charges by perturbation theory in VASP (20 atoms): 455 s on 16 vCPUs (Intel Xeon).", "LDA relaxation under constant forces in VASP (20 atoms): 252 s on 16 vCPUs (AMD EPYC).", "LDA levels on a fine mesh in VASP (20 atoms): 132 s on 16 vCPUs (AMD EPYC).", "HSE06 single point in VASP, 2 runs (20 atoms): 335 to 479 s each on 32 vCPUs (AMD EPYC, Intel Xeon).", "dielectric-dependent hybrid single point in VASP (20 atoms): 426 s on 32 vCPUs (AMD EPYC).", "r²SCAN+rVV10 permittivity and Born charges in finite fields in VASP (20 atoms): 954 s on 32 vCPUs (Intel Xeon)."]}